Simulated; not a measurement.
{"formula": "Sc5AgZn4", "space_group": "P4/mmm", "property": "orbital make-up of the electronic states", "method": {"name": "r²SCAN, with Löwdin's projections of the states", "program": "our DFT code", "known_error": "In our tests on 61 crystals, our DFT code and VASP agreed within 0.05 eV on a centre and 1 point on a share nine times in ten, but another choice of orbitals often changes a share by 10 to 60% of itself, and typically moves a centre by 0.1 eV, or by 0.3 for an early metal's d and 0.7 for a metal's p."}, "notes": ["Our DFT code projects the states on free atoms' orbitals, made orthogonal by Löwdin's method, and our own script averages over energy, so counts and shares are approximate.", "A shell's centre is the mean energy of the middle 80% of its filled states, over all its element's atoms, and its marks are the means around their 10% and 90% points. Its count includes its share of the bonds, so a formally empty shell has one too.", "In our tests against measurement (in arXiv:1505.05245 and arXiv:2007.11150), r²SCAN put the d states of Zn and Cd 1.6 to 3.2 eV too high.", "Energies are from the Fermi level, and states are counted down to −12 eV, or −17 for Sc 3d and Zn 3d. A shell may have gaps between its marks, so its centre is a mean and needn't be a level. Weight in a distant band can pull a mark far out, and the centre too.", "Densities of states are of both spins, and are converged to about 5%, except beside narrow peaks and in dips. Those at the Fermi level are averaged over about 0.1 eV, so beside a steep edge they take in its tail.", "The rest of the states lies in shells that aren't named, such as most elements' outer s, or in no orbital, as between the atoms. Most metals' empty p shells aren't projected on, so their neighbours' counts and shares take in part of that weight.", "The d shell of Sc is wide enough to take in part of the neighbours' states, so its weight in the filled states and at the Fermi level can be too high."], "structure": {"cell": {"a": 3.346, "c": 16.751}, "sites": [["Sc", "1a", 0, 0, 0], ["Sc", "2g", 0, 0, 0.1977], ["Sc", "2g", 0, 0, 0.3949], ["Ag", "1d", 0.5, 0.5, 0.5], ["Zn", "2h", 0.5, 0.5, 0.0996], ["Zn", "2h", 0.5, 0.5, 0.2953]], "relaxed_in": "r²SCAN", "starting_structure": "a calculated one from the Alexandria database"}, "values": {"filled_shells": {"Sc 3d": {"electrons_per_atom": 2.1, "centre_eV": -1.6, "lower_mark_eV": -4.8, "upper_mark_eV": -0.2}, "Ag 4d": {"electrons_per_atom": 9.7, "centre_eV": -5.36, "lower_mark_eV": -5.8, "upper_mark_eV": -4.7}, "Zn 3d": {"electrons_per_atom": 9.9, "centre_eV": -7.25, "lower_mark_eV": -7.4, "upper_mark_eV": -7.1}}, "states_at_the_fermi_level_per_eV_per_atom": 0.74, "mean_states_per_eV_per_atom_in_ranges_from_the_fermi_level": {"−1.5 to 0 eV": 0.64, "−0.3 to 0 eV": 0.67, "0 to 0.3 eV": 0.8, "0 to 1.5 eV": 0.88}, "shares_at_the_fermi_level_percent": {"Sc 3d": 76, "Zn 3d": 1, "Ag 4d": 1, "the rest": 22}, "states_at_the_fermi_level_per_eV_per_atom_of_its_element": {"Sc 3d": 1.12, "Ag 4d": 0.058, "Zn 3d": 0.02}}, "ground_state": {"method": "r²SCAN", "program": "our DFT code", "energy_above_hull_meV_per_atom": 0, "magnetic_order": "none"}, "notes_on_the_results": {"notes": ["Within 1.5 eV of the Fermi level the density of states, per eV and atom and averaged over about 0.1 eV, is highest (1.31) at +1.25 eV. Within 1.5 eV of the Fermi level it is lowest (0.36) at +0.80 eV."]}, "run_times": {"this_property": ["Our DFT code, r²SCAN single point with density of states (10 atoms, 363 k-points, 1,600-point k-mesh for the density of states): 16 s on 16 vCPUs (AMD EPYC)."]}}